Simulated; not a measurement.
{"formula": "ZnMnIn2Br6", "space_group": "P1", "property": "band gap", "method": {"name": "HSE06, without phonons or spin–orbit coupling", "program": "dft"}, "notes": ["Whether the gap is direct is judged in the zone of the magnetic cell, which is twice as large as the crystal's primitive cell and folds its bands.", "Excitations within a partly filled d shell can absorb light far below this gap.", "HSE06 with spin–orbit coupling isn't set up here for magnets.", "Spin–orbit coupling, which is left out, may change this gap.", "The remaining notes are on the crystal's structure and ground state.", "r²SCAN+U+rVV10 can choose the wrong magnetic order, or give one to a crystal that really has none."], "caution": "The crystal's structure or ground state is in some doubt; see the notes after the results.", "values": {"band_gap_eV": 4.02, "gap_type": "direct", "least_direct_gap_eV": 4.02, "band_gap_with_spin_orbit_eV": null, "sizes_of_the_largest_moments_within_atomic_spheres_μB": {"Mn": 4.38}}, "structure": {"cell": {"a": 6.792, "b": 7.786, "c": 7.793, "alpha": 59.75, "beta": 71.36, "gamma": 70.31}, "sites": [["Zn", "1a", 0, 0, 0], ["Mn", "1a", 0.5059, 0.6986, 0.2939], ["In", "1a", 0.3847, 0.3251, 0.1275], ["In", "1a", 0.8899, 0.8287, 0.6341], ["Br", "1a", 0.3536, 0.3951, 0.4799], ["Br", "1a", 0.3721, 0.9002, 0.49], ["Br", "1a", 0.3878, 0.9064, 0.9522], ["Br", "1a", 0.8504, 0.1855, 0.7059], ["Br", "1a", 0.8749, 0.1803, 0.2016], ["Br", "1a", 0.9068, 0.6636, 0.1851]], "relaxed_in": "r²SCAN+U+rVV10 (U = 1.7 eV on Mn)", "starting_structure": "a calculated one from the Alexandria database"}, "ground_state": {"method": "r²SCAN+U+rVV10", "program": "dft", "energy_above_hull_meV_per_atom": 61, "band_gap_eV": 3.51, "magnetic_order": "antiferromagnetic"}, "notes_on_the_results": {"notes": ["The remaining notes are on the crystal's structure and ground state.", "The crystal's relaxation moved far from the starting structure."], "on_the_method": {"known_error": "We have no test on such salts of divalent manganese, and in our tests on ten ionic halides without moments, to which it gave 4 to 6 eV, HSE06 was 1.1 to 2.6 eV narrower than the measured band gap."}}, "run_times": {"this_property": ["HSE06 single point with band energies (20 atoms, 12 k-points, bands at 10 k-points, spin-polarised): 97 s on 32 vCPUs (Intel Xeon)."]}}